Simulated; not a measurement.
{"formula": "C12H6N2O2S2", "space_group": "P2_1/c", "property": "band gap under pressure", "method": {"name": "r²SCAN+rVV10, from cells of slightly less and more volume with the shape and atoms relaxed, at 0 K", "program": "dft", "known_error": "In our tests of r²SCAN on nine mostly stiff crystals without moments, the gap's dE/d ln V was on average 1.0 eV from the measured one and its dE/dP 7 meV per GPa, though a soft crystal's error per GPa can be many times that."}, "notes": ["Its molecules, chains or layers are only weakly bound to one another, so the modulus, and any slope per GPa, is rough."], "caution": "The crystal's structure or ground state is in some doubt; see the notes after the results.", "structure": {"cell": {"a": 8.157, "b": 4.682, "c": 15.422, "beta": 115.28}, "sites": [["C", "4e", 0.0035, 0.0752, 0.3762], ["C", "4e", 0.0419, 0.5855, 0.0393], ["C", "4e", 0.1794, 0.7044, 0.5633], ["C", "4e", 0.212, 0.5925, 0.6529], ["C", "4e", 0.3444, 0.1217, 0.1858], ["C", "4e", 0.4146, 0.1663, 0.1197], ["H", "4e", 0.0995, 0.6807, 0.7533], ["H", "4e", 0.3879, 0.2371, 0.2527], ["H", "4e", 0.4812, 0.6836, 0.8755], ["O", "4e", 0.1151, 0.5837, 0.8665], ["N", "4e", 0.103, 0.7276, 0.6889], ["S", "4e", 0.3176, 0.5436, 0.5193]], "relaxed_in": "r²SCAN+rVV10", "starting_structure": "a measured one from the Crystallography Open Database"}, "values": {"gap_slope_with_pressure_meV_per_GPa": -71.4, "gap_slope_with_log_volume_eV": 1.08, "least_direct_gap_slope_with_log_volume_eV": 1.07, "hydrostatic_bulk_modulus_GPa": 15.1}, "ground_state": {"method": "r²SCAN+rVV10", "program": "dft", "energy_above_hull_meV_per_atom": 249, "band_gap_eV": 1.12, "magnetic_order": "none"}, "notes_on_the_results": {"notes": ["With 2% less and more volume (steps of 0.02 in ln V), and the shape and atoms relaxed, the pressure changes by +0.33 and −0.28 GPa, which is a bulk modulus of 15.1 GPa. Each 1% of volume changes a by 0.50%, b by 0.35% and c by 0.09%, and the angles too.", "The r²SCAN+rVV10 gap changes by −22 meV when squeezed and by +21 meV when stretched, so dE/d ln V is 1.08 eV and dE/dP is −71.4 meV per GPa.", "The gap stays direct, so the least direct gap has nearly the same slope.", "The remaining notes are on the crystal's structure and ground state.", "In our tests on crystals of molecules, so narrow a gap in r²SCAN+rVV10 was typically 25 to 40% narrower than HSE06's, which may itself be too narrow."]}, "run_times": {"this_property": ["r²SCAN+rVV10 relaxation in a fixed cell, 9 runs (48 atoms, 80 k-points): from 16 s (5 steps) to 81 s (7 steps) on 16 vCPUs, summing to 7.2 min.", "r²SCAN+rVV10 single point with band energies, 3 runs (48 atoms): from 15 s to 36 s (both of those: 18 k-points, bands at 34 k-points) on 16 vCPUs (Intel Xeon), summing to 67 s.", "Together these used 2.2 vCPU-hours."]}}